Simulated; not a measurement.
{"formula": "PdAg2Zn4", "space_group": "P2/m", "property": "Bader charges", "method": {"name": "r²SCAN, with Bader's analysis of the density", "program": "our DFT code", "known_error": "In our tests on over 100 crystals, our DFT code's and VASP's mean charges of an element differed by 0.01 e in the median, and by about 0.3 e at most, in perchlorates, where our DFT code's match a calculation with all the electrons."}, "notes": ["A Bader charge is not an oxidation state: in a salt it's usually smaller, and in an alloy it also counts how the atoms share the space.", "Our own script averages the atoms' charges, and gives any maximum of the density on a bond between two like atoms of a non-metal or metalloid to those atoms.", "Electrons between the atoms, as in an electride, count as an atom's unless the density has a maximum there."], "values": {"mean_charges_e": {"Pd": -0.47, "Ag": -0.15, "Zn": 0.19}, "mean_basin_volumes_Å3": {"Pd": 17.1, "Ag": 18.0, "Zn": 13.6}}, "structure": {"cell": {"a": 6.419, "b": 2.836, "c": 6.517, "beta": 115.21}, "sites": [["Pd", "1a", 0, 0, 0], ["Ag", "2n", 0.1904, 0.5, 0.4294], ["Zn", "2m", 0.4509, 0, 0.2577], ["Zn", "2n", 0.263, 0.5, 0.8693]], "relaxed_in": "r²SCAN", "starting_structure": "a calculated one from the Alexandria database"}, "ground_state": {"method": "r²SCAN", "program": "our DFT code", "energy_above_hull_meV_per_atom": 99, "magnetic_order": "none"}, "run_times": {"this_property": ["Our DFT code, r²SCAN single point with Bader charges (7 atoms, 840 k-points): 22 s on 16 vCPUs (Intel Xeon)."]}}